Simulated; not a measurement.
{"material": "P6₃/mmc Ru(0001) on Pm-3m Pd₃Sn(111)", "family": "joints between two conductors", "design": {"substrate": "Pd3Sn", "film": "Ru", "fit": 1}, "method": "One abrupt interface between two stoichiometric slabs in vacuum, at 0 K, with the film strained to the substrate. Indices are on the axes of each space group's standard setting. Each crystal was relaxed beforehand in r²SCAN+rVV10 in VASP. The learned potential PET-MAD ranked its faces and endings, and with D3 chose the arrangement, and but for magnetic metals and some other magnets set the film's thinning and inner displacements and each slab's far face, which DFT holds as they are. r²SCAN+rVV10 in our DFT code (PAW, 480 eV, dipole correction) relaxed up to 6 Å on each side of the interface, and the same atoms of each slab alone, for up to three pairs of endings. The values are those of the pair with the highest work of separation less the cost of its two cuts, which is the potential's less what the bare slabs gain in DFT.", "check_against_measurements": {"summary": "The works were compared with published values for 30 pairs. The 6 pairs of solid elements, whose values rest on estimated surface energies, were 0.27 J/m² off (root mean square), but the 24 of a metal on a carbide, nitride or boride, mostly measured as liquid drops and then raised by 28% (the median by which the solid metals' calculated surface energies exceed their liquids' measured surface tensions), were 1.3 J/m² too high on average, and their differences hardly beat predicting none (1.15 against 1.26 J/m²). The work functions of 41 faces, nearly all of elements, were 0.31 eV off, and 0.11 eV too low on average. Works between other compounds, and the distance, are unchecked. About a fifth of the library was added after this comparison: most of its magnets, ordered alloys and semimetals, every crystal of over 24 atoms, and those with Pr, Nd or a noble gas.", "properties": {"work of separation": {"bar": "missed, with an error in a change of 1.18 J/m², against a bar of 0.45 and 1.44 for predicting no change", "least_change_taken_as_resolved": "1.45 J/m²"}, "contact potential": {"bar": "missed, with an error in a change of 0.41 eV, against a bar of 0.30 and 0.82 for predicting no change", "least_change_taken_as_resolved": "0.45 eV"}}}, "warnings": ["Nothing tests how far the two crystals would react in time, or whether this interface could be grown. Other faces, endings or oxygen contents can give very different values."], "substrate": {"formula": "Pd3Sn", "space_group": "Pm-3m", "lattice_lengths_A": [3.993, 3.993, 3.993], "face": "(111)", "cells_in_the_ending": 1, "outer_planes_before_relaxing": "Pd₃Sn, Pd₃Sn at 2.3 Å", "on_the_relaxed_bare_face": "each element's outermost atom lies at a depth of 0.0 Å for Sn and 0.0 Å for Pd", "bare_work_function_eV": 4.73}, "film": {"formula": "Ru", "space_group": "P6_3/mmc", "lattice_lengths_A": [2.699, 2.699, 4.267], "face": "(0001)", "cells_in_the_ending": 1, "outer_planes_before_relaxing": "Ru, Ru at 2.1 Å", "note": "The lattice lengths are the unstrained crystal's, and the bare levels the strained film's.", "bare_work_function_eV": 4.93}, "fit": "4 cells of Ru(0001) on 1 of Pd₃Sn(111), with [2-1-10] along [10-1], in 27.6 Å² and 44 atoms; the film is strained by +4.6% and +4.6% in the plane and −2.2% along its normal", "values": {"work_of_separation_J_per_m2": 4.11, "shortest_distance_across_A": 2.77, "contact_potential_eV": 0.2}, "standard_errors": {}, "definitions": {"work_of_separation_J_per_m2": "The energy to part the interface into two relaxed slabs, with the film still strained.", "shortest_distance_across_A": "The shortest distance between an atom of the substrate and one of the film.", "contact_potential_eV": "The film's work function less the substrate's, on the bare faces that join."}, "search": ["the learned potential PET-MAD, with D3's dispersion, relaxed 32 placings, and has a work of separation of 4.23 J/m² for this one", "Pd₃Sn ends, before relaxing and in one cell of its face, in Pd₃Sn, Pd₃Sn at 2.3 Å", "Ru ends, before relaxing and in one cell of its face, in Ru, Ru at 2.1 Å"], "other_endings": [], "bonding": "shortest distance across 2.77 Å (Ru–Pd, the film's atom first); contacts within 1.17 times their covalent radii and 0.7 Å of both atoms' shortest: Ru–Pd 32.6 per nm² at 2.77–2.78 Å, Ru–Sn 10.9 per nm² at 2.82–2.83 Å", "structure": {"cell_A": [[5.647, 0.0, 0.0], [-2.824, 4.89, 0.0], [0.0, 0.0, 35.84]], "symbols": "Pd Pd Pd Sn Pd Pd Pd Sn Pd Pd Pd Sn Pd Pd Pd Sn Pd Pd Pd Sn Ru Ru Ru Ru Ru Ru Ru Ru Ru Ru Ru Ru Ru Ru Ru Ru Ru Ru Ru Ru Ru Ru Ru Ru", "substrate_atoms": 20, "positions_from_the_learned_potential_A": [[4.24, 0.81, 7.14], [2.82, 3.26, 7.14], [1.41, 0.81, 7.14], [-0.0, 3.26, 7.05], [1.4, 2.45, 9.39], [-0.0, 4.89, 9.39], [-1.41, 2.45, 9.39], [-2.82, 4.89, 9.37], [-1.41, 4.08, 11.67], [-0.0, 1.63, 11.67], [1.41, 4.08, 11.67], [2.82, 1.63, 11.67], [4.23, 0.81, 13.96], [2.82, 3.26, 13.96], [1.41, 0.82, 13.96], [0.0, 3.26, 13.97], [1.42, 2.44, 16.26], [2.82, 0.01, 16.26], [4.23, 2.44, 16.25], [-2.82, 4.89, 16.26], [-1.4, 2.45, 28.79], [2.83, 1.63, 26.8], [-1.4, 2.45, 24.7], [2.83, 1.63, 22.64], [4.23, 2.44, 20.55], [2.83, 1.64, 18.52], [1.42, 2.45, 28.79], [0.01, 1.63, 26.8], [1.42, 2.45, 24.7], [0.01, 1.62, 22.63], [1.43, 2.44, 20.55], [-0.0, 1.68, 18.51], [0.01, 0.0, 28.79], [1.42, 4.08, 26.8], [0.01, 0.0, 24.7], [1.42, 4.08, 22.63], [-2.82, 4.89, 20.51], [1.37, 4.05, 18.51], [2.83, 0.0, 28.79], [-1.4, 4.08, 26.8], [2.83, 0.0, 24.7], [-1.41, 4.08, 22.63], [2.83, 0.01, 20.55], [-1.37, 4.05, 18.51]], "relaxed_positions_A": [[4.24, 0.81, 7.14], [2.82, 3.26, 7.14], [1.41, 0.81, 7.14], [-0.0, 3.26, 7.05], [1.4, 2.45, 9.39], [-0.0, 4.89, 9.39], [-1.41, 2.45, 9.39], [-2.82, 4.89, 9.37], [-1.41, 4.08, 11.67], [0.0, 1.63, 11.67], [1.41, 4.08, 11.67], [2.82, 1.63, 11.67], [4.24, 0.82, 13.98], [2.82, 3.26, 13.98], [1.41, 0.81, 13.98], [0.0, 3.26, 13.95], [1.41, 2.45, 16.27], [2.82, 0.01, 16.28], [4.23, 2.44, 16.28], [-2.83, 4.89, 16.26], [-1.4, 2.44, 28.78], [2.83, 1.63, 26.79], [-1.4, 2.44, 24.69], [2.82, 1.63, 22.62], [4.22, 2.43, 20.54], [2.82, 1.63, 18.52], [1.42, 2.44, 28.78], [0.01, 1.63, 26.79], [1.42, 2.44, 24.69], [0.0, 1.63, 22.6], [1.44, 2.43, 20.53], [-0.0, 1.68, 18.53], [0.01, -0.0, 28.78], [1.42, 4.07, 26.79], [0.01, -0.0, 24.69], [1.41, 4.08, 22.6], [-2.81, 4.89, 20.51], [1.36, 4.05, 18.53], [2.83, -0.0, 28.78], [-1.4, 4.07, 26.79], [2.83, -0.0, 24.69], [-1.41, 4.08, 22.6], [2.83, 0.03, 20.53], [-1.36, 4.05, 18.53]], "largest_force_eV_per_A": 0.049}, "run_times": ["structure search with the learned potential PET-MAD and D3 (44 atoms): 100 s on 16 vCPUs (Intel Xeon).", "r²SCAN+rVV10 relaxation of a slab in our DFT code, 3 runs (20 to 44 atoms): 22 to 157 s each on 16 vCPUs (AMD EPYC, Intel Xeon).", "r²SCAN+rVV10 single point of a slab in our DFT code, 3 runs (20 to 44 atoms): 47 to 171 s each on 16 vCPUs (AMD EPYC, Intel Xeon)."]}